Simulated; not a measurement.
{"formula": "Ge", "crystal": "Ge", "space_group": "Fd-3m", "property": "how much a point defect lowers the lattice thermal conductivity", "of": {"defect": "Au on Ge's site", "site": "8a (0.125, 0.125, 0.125)", "charge": -1, "unpaired_electrons": 0, "guest's_distance_from_that_site_in_r²SCAN_Å": 0.0, "masses_amu": {"Au": 197.0, "Ge": 72.6}, "1e20_per_cm3_as_percent_of_the_atoms": 0.23}, "series": ["Defects on Ge's site in Ge, at a charge of −1, as scatterers of heat", "Au on Ge's site in Ge, at each charge, as a scatterer of heat", "Au on Ge's site in different crystals, at a charge of −1, as a scatterer of heat"], "method": {"programs": "VASP 6.6.1 for the forces, phono3py 4.13 for three-phonon scattering and the Boltzmann equation, FourPhonon 1.3 for four-phonon scattering, and our own scripts for the sum over the three lowest branches, isotope scattering (by Tamura's formula), relaxations, force constants and T-matrix", "steps": ["The defect's spin and starting structure were taken from a separate search of ours in VASP, among several structures. By that search's energies in r²SCAN, set against HSE06's band edges, this is its stable charge for Fermi levels from 0.35 to 0.76 eV above the valence-band top, in a gap of 0.76 eV.", "It was relaxed in r²SCAN in supercells of 64 and 216 sites, and from r²SCAN's structure in HSE06 and in PBEsol in 64, each at that method's own lattice constants, in a uniform background charge. Since one k-point can distort a defect in the small supercell, r²SCAN relaxed it there with 4 symmetric ones, and the force that one alone then leaves was taken out of the other two methods' relaxations. Its distances and stretching constants are given for the large supercell in r²SCAN, and for the small one in the other two.", "In each of those, force constants were calculated for the guest and its first neighbours, and for any far-moved or spin-bearing atoms and their neighbours, by moves of ±0.02 Å, with symmetry used for equivalent atoms. In r²SCAN's small supercell that was done for the nearest 17 atoms, out to about the second neighbours, and every method takes the outer ones' part from there. HSE06 and PBEsol take the change from the small supercell to the large one from r²SCAN. Further out, to about 11 Å, the change in the force constants comes from the defect's strain and the pure crystal's third-order constants.", "Each phonon's rate of scattering is the T-matrix's, which holds to all orders for one defect in an endless crystal (after Mingo and others, 2010). It's averaged over the defect's orientations, multiplied by the concentration, and added to the phonon's other rates. A rate that is given for a frequency is a weighted mean over the phonons within about 12% of it, each scaled to it as the fourth power (or within about 20% and as the square, for the pure crystal's). So near a sharp resonance it can be far from the rate at that very frequency. Mass and bonds interfere, so their separate parts don't add up to the whole. A resonance here is a frequency at which one scattering channel's phase shift rises through an odd multiple of π/2, where that channel scatters as strongly as it can. It may be sharp or very broad, and is counted only if the shift goes on by at least 0.1π before it falls back. The shifts are found with the crystal's spectrum smoothed over about 0.2% of its highest frequency, so a resonance that needs a sharper feature of that spectrum, such as a flat band's edge, isn't counted. In 200 tests on coarser grids of frequencies and wavevectors, 96% gave the same result within 3%. In the others the lowest resonance moved by up to 60%, or was found on only one grid.", "The pure crystal was relaxed in each method, at 0 K and with no thermal expansion. HSE06's was relaxed in r²SCAN with the hybrid's change in the forces and stress added, as found in a supercell of 64 atoms.", "Its harmonic force constants come from moving each atom by ±0.02 Å, in r²SCAN in a supercell of 216 atoms. HSE06's and PBEsol's are those, plus the method's own difference from r²SCAN in 64 atoms. Each supercell has one k-point, away from Γ, and a cutoff of 420 eV. The host's Ge has its d shell in the PAW core.", "Its third- and fourth-order constants were fitted to the forces in small, randomly shaken supercells, in r²SCAN and in PBEsol. HSE06 has no fit of its own. It takes r²SCAN's, with the third order multiplied by 1.01, the ratio of the two methods' cubic forces in one shaken supercell.", "The conductivity is the lattice's alone, with three-phonon, four-phonon and natural isotope scattering, and is a mean over directions unless one is named. Relaxation times were summed over a mesh of 29,791 wavevectors, except in the three lowest branches, which our own script summed over 6,000 distinct ones that crowd towards Γ. There the three- and four-phonon rates are interpolated, with the three-phonon ones near Γ calculated on meshes two and four times as fine. For longer waves than were calculated, both are taken to fall as the square of the frequency. What the full solution of the Boltzmann equation adds to the relaxation times' result was taken from a mesh of 9,261 wavevectors, and the tunnelling between branches was added."], "known_error": "This method missed our pass mark against measurements at 300 K. For 11 impurities that give few free carriers, r²SCAN's added thermal resistivity is typically off by a factor of 1.6, either way, where the mark was 1.5. The worst three are off by 2.5 to 3, and the conductivity itself typically by 22%. Of 21 pairs of their samples that differ clearly, 15 are in the right order. A twelfth impurity gave no result. It's much worse for dopants that give free carriers. For five in Si, 3C-SiC and GaN, the measured added resistivity is typically four times r²SCAN's, and can be far more, probably because the carriers' own scattering is left out. So these values aren't those of a crystal with that many free carriers. The change in the force constants is cut off beyond the nearest atoms, in every method alike. Against r²SCAN's own forces for a frozen sound wave, on ten dopants, that put the bonds' part of the scattering off by about 10% in the middle of the acoustic band, and by a typical factor of 1.5 (2.7 at worst) at the lowest frequencies tested, either way. Against published calculations of 12 defects, r²SCAN's added resistivity is within 40% for nine. For three shallow dopants it's about two to four times smaller than theirs, which we haven't explained."}, "results": {"r²SCAN": {"mean_conductivity_at_300_K_without_free_carriers_W_per_m_K": {"pure": 57.9, "1e17 per cm³": 57.6, "1e18 per cm³": 55.3, "1e19 per cm³": 44.5, "1e20 per cm³": 23.2, "1e21 per cm³": 6.94}, "defects_per_cm3_that_lower_it_by": {"a tenth": 2.7e+18, "half": 5.6e+19}, "with_1e20_defects_per_cm3": {"fall_at_300_K_percent": 60, "added_thermal_resistivity_at_300_K_m_K_per_kW": 26, "conductivity_at_300_K_with_part_of_the_scattering_W_per_m_K": {"the change of mass alone": 37.4, "the change of the bonds alone": 27.3}, "other_conductivities_W_per_m_K": {"at 200 K": {"pure": 90.7, "with_defects": 29.7}, "at 400 K": {"pure": 42.4, "with_defects": 19.2}, "at 600 K": {"pure": 27.0, "with_defects": 14.4}, "with boundaries that limit free paths to 20 nm, at 300 K": {"pure": 8.64, "with_defects": 5.79}, "with boundaries that limit free paths to 100 nm, at 300 K": {"pure": 19.9, "with_defects": 9.74}, "with boundaries that limit free paths to 1000 nm, at 300 K": {"pure": 37.5, "with_defects": 14.2}}, "below_which_half_of_the_heat_is_carried_by_relaxation_times_at_300_K": {"frequency_THz": {"pure": 1.7}, "free_path_nm": {"pure": 270}}, "mean_scattering_rates_of_phonons_at_300_K_per_ns": {"0.5 THz": {"by_the_defects": 0.28, "by_their_mass_alone": 0.034, "by_their_bonds_alone": 0.23, "in_the_pure_crystal": 0.72}, "1 THz": {"by_the_defects": 8.6, "by_their_mass_alone": 0.81, "by_their_bonds_alone": 5.7, "in_the_pure_crystal": 3.2}, "1.5 THz": {"by_the_defects": 250, "by_their_mass_alone": 12, "by_their_bonds_alone": 82, "in_the_pure_crystal": 8.7}, "2 THz": {"by_the_defects": 140, "by_their_mass_alone": 66, "by_their_bonds_alone": 140, "in_the_pure_crystal": 21}, "3 THz": {"by_the_defects": 76, "by_their_mass_alone": 24, "by_their_bonds_alone": 63, "in_the_pure_crystal": 58}, "4 THz": {"by_the_defects": 28, "by_their_mass_alone": 9.7, "by_their_bonds_alone": 16, "in_the_pure_crystal": 55}}}, "lowest_resonance": {"frequency_THz": 1.4}, "the_guest's_neighbours": [{"to": "4 Ge", "distance_Å": 2.45, "stretching_constant_eV_per_Å2": 6.7}], "Ge's_neighbours_in_the_pure_crystal": [{"to": "4 Ge", "distance_Å": 2.46, "stretching_constant_eV_per_Å2": 6.8}], "principal_stiffnesses_against_moving_that_atom_alone_eV_per_Å2": {"Au": [7.4, 11.0, 11.0], "Ge in the pure crystal": [11.7, 11.7, 11.7]}}, "HSE06": {"mean_conductivity_at_300_K_without_free_carriers_W_per_m_K": {"pure": 63.6, "1e17 per cm³": 63.3, "1e18 per cm³": 60.6, "1e19 per cm³": 48.3, "1e20 per cm³": 25.0, "1e21 per cm³": 7.51}, "defects_per_cm3_that_lower_it_by": {"a tenth": 2.5e+18, "half": 5.3e+19}, "with_1e20_defects_per_cm3": {"fall_at_300_K_percent": 61, "added_thermal_resistivity_at_300_K_m_K_per_kW": 24, "conductivity_at_300_K_with_part_of_the_scattering_W_per_m_K": {"the change of mass alone": 40.5, "the change of the bonds alone": 29.9}, "other_conductivities_W_per_m_K": {"at 200 K": {"pure": 99.6, "with_defects": 32.1}, "at 400 K": {"pure": 46.5, "with_defects": 20.7}, "at 600 K": {"pure": 29.7, "with_defects": 15.6}, "with boundaries that limit free paths to 20 nm, at 300 K": {"pure": 8.86, "with_defects": 5.9}, "with boundaries that limit free paths to 100 nm, at 300 K": {"pure": 20.7, "with_defects": 9.97}, "with boundaries that limit free paths to 1000 nm, at 300 K": {"pure": 39.8, "with_defects": 14.6}}, "below_which_half_of_the_heat_is_carried_by_relaxation_times_at_300_K": {"frequency_THz": {"pure": 1.7}, "free_path_nm": {"pure": 320}}, "mean_scattering_rates_of_phonons_at_300_K_per_ns": {"0.5 THz": {"by_the_defects": 0.24, "by_their_mass_alone": 0.033, "by_their_bonds_alone": 0.2, "in_the_pure_crystal": 0.64}, "1 THz": {"by_the_defects": 7.6, "by_their_mass_alone": 0.77, "by_their_bonds_alone": 4.8, "in_the_pure_crystal": 2.8}, "1.5 THz": {"by_the_defects": 210, "by_their_mass_alone": 11, "by_their_bonds_alone": 68, "in_the_pure_crystal": 8.0}, "2 THz": {"by_the_defects": 150, "by_their_mass_alone": 69, "by_their_bonds_alone": 140, "in_the_pure_crystal": 18}, "3 THz": {"by_the_defects": 77, "by_their_mass_alone": 24, "by_their_bonds_alone": 64, "in_the_pure_crystal": 58}, "4 THz": {"by_the_defects": 30, "by_their_mass_alone": 10, "by_their_bonds_alone": 20, "in_the_pure_crystal": 53}}}, "lowest_resonance": {"frequency_THz": 1.4}, "the_guest's_neighbours": [{"to": "4 Ge", "distance_Å": 2.45, "stretching_constant_eV_per_Å2": 6.6}], "Ge's_neighbours_in_the_pure_crystal": [{"to": "4 Ge", "distance_Å": 2.46, "stretching_constant_eV_per_Å2": 7.2}], "principal_stiffnesses_against_moving_that_atom_alone_eV_per_Å2": {"Au": [7.0, 11.3, 11.3], "Ge in the pure crystal": [12.1, 12.1, 12.1]}}, "PBEsol": {"no_result": "Relaxed in PBEsol with one k-point, it left r²SCAN's structure, so it was relaxed again with 4 symmetric ones. Relaxed in PBEsol, in the small supercell, its highest filled level lies only 0.04 eV below the lowest empty one of that spin. Its vibrations would then mix those levels, which force constants don't describe."}}, "agreement": "At 300 K, 1e20 of these defects per cm³ lower the mean conductivity by 60% in r²SCAN and 61% in HSE06. So the methods agree closely on the added resistivity, whose largest value is 1.06 times the smallest. Beside that of the Ge that it replaces, the guest's mean stiffness is 17% lower in r²SCAN and 19% lower in HSE06. In r²SCAN and HSE06 the change of the bonds alone scatters more than that of mass. The lowest resonance is at 1.4 THz in r²SCAN and 1.4 THz in HSE06.", "structure": {"host": {"cell_in_Å": {"r²SCAN": {"a": 5.68}, "HSE06": {"a": 5.675}, "PBEsol": {"a": 5.701}}, "sites_in_r²SCAN": [["Ge", "8a", 0.125, 0.125, 0.125]], "origin_choice": 2, "starting_structure": "a measured one from the Crystallography Open Database"}, "the_guest's_place_in_r²SCAN_as_fractions_of_the_cell": [0.125, 0.125, 0.125], "nearby_atoms_in_r²SCAN_in_Å_from_the_guest_with_x_along_a_and_y_in_the_plane_of_a_and_b": [["Au", 0.0, 0.0, 0.0], ["Ge", 1.47, -1.28, 1.47], ["Ge", 1.47, 1.28, -1.47], ["Ge", -1.47, 1.28, 1.47], ["Ge", -1.47, -1.28, -1.47], ["Ge", -0.03, 2.78, 2.82], ["Ge", -0.03, -2.78, -2.82], ["Ge", -2.82, -2.78, -0.03], ["Ge", 2.82, 2.78, -0.03], ["Ge", 0.03, 2.78, -2.82], ["Ge", -2.82, 2.78, 0.03], ["Ge", 0.03, -2.78, 2.82], ["Ge", 2.82, -2.78, 0.03], ["Ge", -2.92, 0.0, 2.92], ["Ge", 2.92, 0.0, -2.92], ["Ge", -2.92, 0.0, -2.92], ["Ge", 2.92, 0.0, 2.92]]}, "notes": {"on all the methods": ["These values are for this defect alone, spread at random, with no clusters or precipitates. The higher concentrations may be far more than the crystal can dissolve.", "A charged defect comes with free carriers or with other defects that balance its charge, and their own scattering is left out, as is any heat that carriers conduct. For a shallow dopant, the free carriers can scatter more than the dopant does.", "Spin–orbit coupling is left out.", "In r²SCAN, the added resistivity at 1e20 per cm³ changes by 2.4% without the finest mesh of wavevectors, by relaxation times, and by 2.6% if the second neighbours' own force constants come from the strain alone.", "The pure crystal's band gap closes, or nearly so, at Γ in PBEsol. The supercells' k-points avoid Γ, and have a gap.", "The pure crystal's own force constants and scattering rates were calculated once beforehand, in 178 core-hours, which the runs below leave out.", "VASP prints its BRMIX warning once in a charged cell's first, rough run, since that starts from neutral atoms' density. That one is harmless."], "on r²SCAN": ["Force constants that should be equal differ from their mean by up to 0.39 eV/Å², or 3.4% of a host atom's stiffness, so they are rough.", "Its highest filled level lies only 0.23 eV below the lowest empty one of that spin. The force constants are sensitive to that gap, and phonons may also scatter by exciting the electrons, which is left out.", "Left free, it lost some of the symmetry of r²SCAN's structure in the small supercell, but gained only 35 meV by that. The single k-point lacks that symmetry too and is the likely cause, so it was relaxed again with the symmetry held, and that is the structure used."], "on HSE06": ["Force constants that should be equal differ from their mean by up to 0.99 eV/Å², or 8.1% of a host atom's stiffness, so they are rough."]}, "run_times": ["r²SCAN relaxation in VASP, 3 runs (64 to 216 atoms): 489 to 1,633 s each on 32 vCPUs (AMD EPYC).", "r²SCAN relaxation in VASP (64 atoms): 90 s on 16 vCPUs (AMD EPYC).", "r²SCAN force constants in VASP, 3 runs (64 atoms): 224 to 2,105 s each on 16 vCPUs (Intel Xeon).", "the change in the force constants, and the supercell's stability, 7 runs: 1 to 2 s each on 4 vCPUs (AMD EPYC, Intel Xeon).", "r²SCAN force constants in VASP, 5 runs (216 atoms): 871 to 1,048 s each on 32 vCPUs (AMD EPYC, Intel Xeon).", "the T-matrix, and the Boltzmann equation in phono3py, 2 runs: 395 to 465 s each on 16 vCPUs (AMD EPYC).", "the scattering's phase shifts, for any resonances, 2 runs: 69 to 108 s each on 16 vCPUs (AMD EPYC).", "HSE06 relaxation in VASP (64 atoms): 638 s on 16 vCPUs (AMD EPYC).", "HSE06 force constants in VASP, 2 runs (64 atoms): 1,290 to 1,923 s each on 16 vCPUs (AMD EPYC).", "PBEsol relaxation in VASP, 3 runs (64 atoms): 59 to 443 s each on 16 vCPUs (AMD EPYC, Intel Xeon).", "PBEsol force constants in VASP (64 atoms): 351 s on 16 vCPUs (AMD EPYC).", "PBEsol relaxation in VASP, 3 runs (64 atoms): 134 to 461 s each on 32 vCPUs (AMD EPYC, Intel Xeon)."]}